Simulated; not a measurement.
{"formula": "CoNiRhPt", "space_group": "I-4m2", "property": "magnetic ground state among collinear orders", "method": {"name": "r²SCAN", "program": "dft", "known_error": "On metals of V to Ni other than oxides and halides in our tests, it told rightly whether a magnet has a net moment or is an antiferromagnet in 82 of 96, made strong magnets' net moments 14% too large on average, and gave moments to 13 of 22 that have no magnetic order. Its competing phases and elements may have used any of our builds. Put on one zero, their energies agreed within 0.13 meV per atom in nine of ten, but about one magnetic run in fifty ended in another state."}, "notes": ["The moments are spins alone, and a site's is that within a sphere whose radius is about 0.4 of its atom's shortest bond.", "The values with spin–orbit coupling rest on a further run, with no atom moved and the spins started along c. All the others leave it out.", "Moments that are too large can reverse the polarisation's sign, as they do in iron.", "In our tests r²SCAN made most magnetic metals' net moments too large, a few by over half. A weak moment can be several times too large, and even a large one may not be real.", "The magnetic orders were compared without spin–orbit coupling, which is strong on Rh, and can change which is lowest."], "caution": "Some of these results are doubtful; see the notes after them.", "structure": {"cell": {"a": 3.839, "c": 7.022}, "sites": [["Co", "2a", 0, 0, 0], ["Ni", "2b", 0, 0, 0.5], ["Rh", "2c", 0, 0.5, 0.25], ["Pt", "2d", 0, 0.5, 0.75]], "relaxed_in": "r²SCAN", "starting_structure": "a calculated one from the Alexandria database"}, "values": {"magnetic_order": "ferromagnetic", "kind_of_order_is_decided_in_this_method": true, "net_moment_μB_per_formula_unit": 4.48, "magnetisation_T": 1.01, "site_moments_μB": {"Co": 2.29, "Ni": 0.98, "Rh": 0.95, "Pt": 0.47}, "spin_polarisation_at_fermi_level_percent": -51, "with_spin_orbit": {"sizes_of_spin_moments_μB": {"Co": 2.28, "Ni": 0.96, "Rh": 0.93, "Pt": 0.46}, "net_spin_moment_μB_per_formula_unit": 4.41}, "without_it_on_the_same_k_points": {"sizes_of_spin_moments_μB": {"Co": 2.29, "Ni": 0.97, "Rh": 0.95, "Pt": 0.47}, "net_spin_moment_μB_per_formula_unit": 4.46}, "list_of_orders": [{"order": "parallel spins", "energy_meV_per_magnetic_atom": 0}, {"order": "spins opposed in none of the Co–Ni pairs at 2.71 Å and all at 3.51 Å (no moment on Rh)", "energy_meV_per_magnetic_atom": 146}, {"order": "spins opposed in 1/4 of the Co–Rh pairs at 2.60 Å, 1/4 of the Ni–Rh pairs at 2.60 Å, 1/4 of the Co–Ni pairs at 2.71 Å and half at 3.51 Å (0.4 μB on Rh)", "energy_meV_per_magnetic_atom": 148}]}, "ground_state": {"method": "r²SCAN", "program": "dft", "energy_above_hull_meV_per_atom": 0}, "notes_on_the_results": {"notes": ["By their coarse meshes of k-points, the list's energies can be several meV off.", "The polarisation is averaged over about 0.1 eV, and is negative since it favours the minority spin.", "This is the lowest state found from 15 collinear starts. The list's distances and energies, per Co or Ni atom, are from rougher runs with fewer k-points, on the structure relaxed from parallel spins. With the two compared states relaxed and with the full k-points, the best other state lies 144 meV per Co or Ni atom higher. The list leaves out further states, from +155 up."]}}